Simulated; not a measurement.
{"formula": "Ti3InO", "space_group": "Pm-3m", "property": "optical response and colour of a metal", "method": {"name": "r²SCAN", "program": "dft", "known_error": "In our tests on 21 metals, its reflectance near 633 nm missed the measured one by 4 percentage points in the median, but by 19 to 28 in copper, TiN and AuAl₂, and in an earlier test by 38 in VN."}, "notes": ["The spectrum is that of independent particles, without local fields or spin–orbit coupling. The free electrons' damping isn't calculated, but taken as 0.1 eV. The transitions between bands are smeared by 0.1 eV, and their lifetimes, which would smooth peaks and dips, are left out.", "A reflectance is a flat surface's at normal incidence, and the colour is that of its mirror reflection in daylight. They and ε are means over polarisations. The film is free-standing and has that mean ε, and the sunlight is AM1.5G. The sphere is far smaller than the wavelength, and a value for a range is a mean over photon energy.", "These are the figures of the magnetic order that is given, and can change much with that order. The plasma energy and colour can be far off if the moments are false.", "The lowest plasmon is taken as the first energy at which ε₁ rises through zero with an ε₂ under 2, or under 5 if that zero is sharp. The strongest peak of energy loss can lie far higher. Over 8 eV ε₁ often grazes zero, so the plasmon can be many eV wide, and another zero could have counted. Its energy hasn't been tested against measurement.", "The remaining notes are on the crystal's structure and ground state.", "r²SCAN can give a metal moments that are too large, or that the real one lacks, and can choose the wrong order."], "caution": "The crystal's structure or ground state is in some doubt; see the notes after the results.", "structure": {"cell": {"a": 4.201}, "sites": [["Ti", "3c", 0, 0.5, 0.5], ["In", "1a", 0, 0, 0], ["O", "1b", 0.5, 0.5, 0.5]], "relaxed_in": "r²SCAN", "starting_structure": "a calculated one from the Open Quantum Materials Database"}, "values": {"unscreened_plasma_energy_of_free_electrons_eV": 3.89, "lowest_plasmon_eV": 8.4, "interband_onset_eV": null, "reflectance_percent": {"450 nm": 57, "550 nm": 54, "633 nm": 54, "650 nm": 55}, "permittivity_at_633_nm": {"ε1": 3.5, "ε2": 24}, "interband_ε2": {"0.5 eV": 32, "0.75 eV": 23, "1 eV": 20, "1.25 eV": 21, "1.5 eV": 20, "2 eV": 24, "3 eV": 12, "5 eV": 8.3}, "colour_CIELAB": {"L*": 79, "a*": -1, "b*": -2, "C*": 2}, "sunlight_absorbed_by_an_opaque_piece_percent": 45, "daylight_through_a_10_nm_film_percent": 19, "absorption_of_a_small_sphere_in_water_um2_per_um3": {"400 to 700 nm": 15, "700 to 1350 nm": 5.3}, "mean_interband_ε2_from_800_to_2500_nm": 22}, "ground_state": {"method": "r²SCAN", "program": "dft", "energy_above_hull_meV_per_atom": 52, "magnetic_order": "ferromagnetic", "kind_of_order_is_decided_in_this_method": false}, "notes_on_the_results": {"notes": ["The mean ε₁ first rises through zero at 0.92 eV, but with an ε₂ of 22 that is too damped to count as a plasmon. The lowest zero that is sharp, or has little loss, is the plasmon at 8.40 eV.", "Up to 8 eV, the mean ε₂ of the transitions between bands has local peaks of 25 at 1.8 eV and 11 at 5.6 eV. It is already over 1 at 0.3 eV, the lowest energy that is looked at, so no onset is given. A clear window, in which it stays under 1 just above the plasmon, is looked for only where the plasmon lies under 5 eV.", "Between 0.5 and 5 eV, a small sphere of it in water absorbs with its most prominent peak at 4.31 eV, where its cross-section for each volume is 58 μm² per μm³ and ε is −0.73 + 6.8i. The sphere's plasmon needs ε₁ near −3.5 and a small ε₂.", "The remaining notes are on the crystal's structure and ground state.", "Another structure of this formula, one from OQMD in space group Cmcm, lies 26 meV per atom below the crystal.", "The magnetic order is undecided, since the lowest states are too close to rank with confidence."]}, "run_times": {"this_property": ["r²SCAN single point with independent-particle optics (5 atoms, 12×12×12 k-mesh, 39 empty bands, spin-polarised): 5.9 min on 4 vCPUs (AMD EPYC)."]}}